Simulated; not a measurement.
{"formula": "SrCu2O4", "space_group": "I4_1/a", "property": "phonon spectrum", "method": {"name": "harmonic phonons by finite displacements in r²SCAN", "program": "The DFT code for the forces and phonopy 4.13 for the interpolation, with our own scripts for the force constants and sums", "known_error": "In our tests of r²SCAN on insulators without moments, the highest optical frequency at Γ, without any longitudinal shift, was typically 1.3% from the measured one (91 crystals) and the entropy at 298 K 1.2% (62), with nine in ten within about 6 and 4%, but one soft polar mode was 30% too low."}, "notes": ["The force constants are from frozen waves at 4 distinct wavevectors, on a superlattice that is at least 11 Å across.", "The LO–TO splitting is from Born charges and ε∞ found by perturbation theory with r²SCAN.", "The optical frequencies at Γ are without the shift of the longitudinal modes.", "The sums over the modes are given whether or not the crystal survives to each temperature, and leave out anharmonicity and thermal expansion.", "An instability between the calculated wavevectors could be missed, as could a weak one to a uniform strain.", "The Debye temperature is that of a Debye spectrum with the same mean frequency, and can lie far from the usual one, which rests on the sound waves.", "The dispersion's lines are in the reciprocal axes of the conventional cell, and run from Γ up to the wave that doubles the primitive cell. A point with * is interpolated, which is least sure for the lowest branches, and can make a real mode imaginary. At ζ = 0 the longitudinal modes have their shift for that direction.", "Wavevectors q are in the reciprocal axes of the conventional cell.", "The remaining notes are on the crystal's structure and ground state.", "In our tests on oxides and fluorides of Cu or Ag that is beyond divalent, the gap in r²SCAN was typically 45 to 65% narrower than HSE06's, which may itself be too wide."], "structure": {"origin_choice": 2, "cell": {"a": 5.954, "c": 9.464}, "sites": [["Sr", "4a", 0, 0.25, 0.125], ["Cu", "8d", 0, 0, 0.5], ["O", "16f", 0.1426, 0.0103, 0.3283]], "relaxed_in": "r²SCAN", "starting_structure": "a calculated one, made by putting other elements into a structure from the Materials Project or the Crystallography Open Database and relaxing it with the learned potential PET-OMat"}, "values": {"has_imaginary_modes": false, "highest_frequency_cm-1": 682, "optical_frequencies_at_gamma_cm-1": [143, 154, 154, 155, 155, 165, 165, 188, 192, 194, 202, 202, 224, 277, 277, 284, 284, 306, 347, 347, 363, 388, 388, 453, 462, 462, 512, 556, 564, 568, 568, 594, 597, 597, 640, 641, 655, 655, 678], "highest_longitudinal_frequency_at_gamma_cm-1": 682, "frequencies_at_zone_boundary_cm-1": {"q = (1/2, 0, 1/2)": [76, 97, 100, 107, 108, 144, 158, 164, 166, 176, 184, 184, 185, 200, 217, 218, 258, 263, 303, 308, 310, 343, 357, 358, 364, 372, 466, 475, 507, 507, 523, 533, 570, 577, 588, 610, 618, 645, 646, 659, 665, 672], "q = (0, 0, 1)": [81, 81, 123, 123, 131, 131, 147, 147, 149, 149, 196, 196, 196, 196, 224, 224, 251, 251, 314, 314, 317, 317, 356, 356, 358, 358, 492, 492, 513, 513, 528, 528, 539, 539, 606, 606, 630, 630, 665, 665, 668, 668], "q = (1/2, 1/2, 0)": [95, 95, 108, 108, 126, 126, 149, 149, 173, 173, 189, 189, 194, 194, 213, 213, 266, 266, 298, 298, 334, 334, 354, 354, 369, 369, 460, 460, 512, 512, 527, 527, 585, 585, 587, 587, 637, 637, 652, 652, 668, 668]}, "dispersion_cm-1": {"(ζ, 0, 0)": {"ζ = 0": [0, 0, 0, 143, 154, 154, 155, 165, 165, 169, 188, 192, 194, 202, 203, 224, 277, 277, 284, 291, 306, 347, 355, 363, 388, 389, 453, 462, 462, 512, 556, 564, 568, 584, 594, 597, 597, 640, 641, 655, 678, 682], "ζ = 1/2*": [69, 77, 102, 113, 125, 138, 147, 160, 169, 172, 176, 177, 200, 206, 207, 234, 262, 274, 291, 297, 320, 351, 351, 359, 364, 372, 465, 475, 489, 499, 544, 547, 566, 577, 589, 607, 615, 642, 646, 655, 672, 673], "ζ = 1": [81, 81, 123, 123, 131, 131, 147, 147, 149, 149, 196, 196, 196, 196, 224, 224, 251, 251, 314, 314, 317, 317, 356, 356, 358, 358, 492, 492, 513, 513, 528, 528, 539, 539, 606, 606, 630, 630, 665, 665, 668, 668]}, "(ζ, ζ, 0)": {"ζ = 0": [0, 0, 0, 143, 154, 154, 155, 165, 165, 169, 188, 192, 194, 202, 203, 224, 277, 277, 284, 291, 306, 347, 355, 363, 388, 389, 453, 462, 462, 512, 556, 564, 568, 584, 594, 597, 597, 640, 641, 655, 678, 682], "ζ = 1/4*": [56, 59, 101, 111, 137, 139, 145, 160, 170, 174, 187, 190, 194, 199, 199, 236, 267, 277, 285, 295, 313, 349, 359, 360, 371, 381, 457, 461, 486, 503, 545, 556, 577, 583, 584, 594, 616, 641, 641, 659, 673, 674], "ζ = 1/2": [95, 95, 108, 108, 126, 126, 149, 149, 173, 173, 189, 189, 194, 194, 213, 213, 266, 266, 298, 298, 334, 334, 354, 354, 369, 369, 460, 460, 512, 512, 527, 527, 585, 585, 587, 587, 637, 637, 652, 652, 668, 668]}, "(0, 0, ζ)": {"ζ = 0": [0, 0, 0, 153, 154, 154, 155, 155, 165, 165, 190, 192, 194, 202, 202, 224, 277, 277, 284, 284, 306, 347, 347, 363, 388, 396, 453, 462, 462, 512, 556, 564, 568, 568, 595, 597, 597, 641, 655, 655, 677, 678], "ζ = 1/2*": [51, 51, 121, 140, 140, 145, 152, 161, 166, 166, 170, 176, 176, 192, 196, 259, 259, 259, 303, 303, 305, 349, 351, 351, 365, 379, 474, 474, 483, 516, 542, 551, 551, 554, 603, 603, 608, 647, 661, 661, 666, 672], "ζ = 1": [81, 81, 123, 123, 131, 131, 147, 147, 149, 149, 196, 196, 196, 196, 224, 224, 251, 251, 314, 314, 317, 317, 356, 356, 358, 358, 492, 492, 513, 513, 528, 528, 539, 539, 606, 606, 630, 630, 665, 665, 668, 668]}}, "density_of_states": {"bin_width_cm-1": 40, "percent_of_modes": [0, 2, 7, 9, 15, 5, 5, 7, 8, 5, 0, 5, 5, 5, 7, 5, 11, 0]}, "mean_frequency_cm-1": 357, "mean_frequency_by_element_cm-1": {"Sr": 147, "Cu": 277, "O": 449}, "debye_temperature_of_the_mean_frequency_K": 684, "widest_gap_cm-1": 57, "branch_groups": [{"branches": 26, "range_cm-1": [0, 396], "kinetic_energy_percent": {"O": 39, "Cu": 38, "Sr": 23}}, {"branches": 16, "range_cm-1": [453, 682], "kinetic_energy_percent": {"O": 87, "Cu": 13}}], "zero_point_energy_meV_per_atom": 66.3, "vibrational_free_energy_meV_per_atom": {"50 K": 66, "100 K": 65, "200 K": 56, "298 K": 39, "600 K": -46, "1000 K": -216}, "vibrational_entropy_J_per_K_mol_atoms": {"50 K": 1.1, "100 K": 4.6, "200 K": 12.5, "298 K": 19.4, "600 K": 34.3, "1000 K": 46.5}, "isochoric_heat_capacity_J_per_K_mol_atoms": {"50 K": 2.7, "100 K": 7.9, "200 K": 15.1, "298 K": 19.1, "600 K": 23.1, "1000 K": 24.3}, "isochoric_specific_heat_at_298_K_J_per_g_K": 0.479, "mean_on_site_force_constant_N_per_m": {"Sr": 126, "Cu": 394, "O": 216}, "rms_displacement_along_one_axis_at_298_K_Å": {"Sr": 0.079, "Cu": 0.068, "O": 0.084}, "rms_displacement_along_one_axis_at_0_K_Å": {"Sr": 0.039, "Cu": 0.037, "O": 0.055}, "rms_displacement_by_axis_at_298_K_Å": {"Sr": {"c": 0.075, "perpendicular to c": 0.081}, "Cu": {"c": 0.058, "perpendicular to c": 0.073}, "O": {"c": 0.071, "perpendicular to c": 0.09}}}, "ground_state": {"method": "r²SCAN", "program": "dft", "energy_above_hull_meV_per_atom": 0, "magnetic_order": "none"}, "notes_on_the_results": {"notes": ["The zone's boundary is listed only where a wave doubles the cell. The softest mode there has 55% of its kinetic energy on Sr, 23% on O and 22% on Cu, and moves the atoms mostly perpendicular to c."]}, "run_times": {"this_property": ["r²SCAN single point, 15 runs (14 atoms, 128 k-points): 14 to 36 s each on 4 vCPUs (AMD EPYC), summing to 7.7 min.", "r²SCAN single point, 41 runs (28 atoms, 64 k-points): 18 to 67 s each on 16 vCPUs (AMD EPYC), summing to 15 min.", "r²SCAN DFPT permittivity and Born charges with their ground state (14 atoms, 128 k-points, further k-points of its own for the field's response): 12 s on 16 vCPUs (AMD EPYC).", "phonopy, phonon spectrum and thermal properties from given force constants (14 atoms): 24 s on 4 vCPUs (Intel Xeon).", "phonopy, phonon density of states from given force constants (14 atoms): 11 s on 4 vCPUs (Intel Xeon).", "phonopy, phonon dispersion from given force constants (14 atoms): 2 s on 4 vCPUs (Intel Xeon).", "Together these used 4.7 vCPU-hours."]}}